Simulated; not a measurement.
{"formula": "DyFeTeO6", "space_group": "P-31c", "property": "effective masses", "method": {"name": "r²SCAN+U without spin–orbit coupling or phonons, as the bare bands' conductivity masses, averaged over each edge's carriers at 300 K", "program": "Our DFT code and BoltzTraP2 26.3.1"}, "notes": ["A carrier's mass is the harmonic mean over directions.", "The distance to the next band is the least at one k-point, among the states within 0.1 eV of the edge.", "The masses are averaged over magnetic domains.", "Real 4f levels, which are left out, can lie within the gap, and then take the place of a band edge.", "The moments are held in their order, which a real crystal may have lost at 300 K. Another order, even of nearly the same energy, can halve or double a heavy mass.", "Values are capped at 50 mₑ. A heavier mass is only rough, and the interpolation's noise can make it far too light.", "These masses can depend strongly on the U, and with the same U two codes differed by a quarter in one of our tests. Real carriers in such a crystal may hop as small polarons, which are left out.", "The remaining notes are on the crystal's structure and ground state.", "Dy is calculated as trivalent, with its 4f electrons held in the core, so their moment and levels are left out. Its PAW file is pslibrary's, regenerated with an added f projector that was set by agreement with VASP.", "In our tests on oxides, the gap in r²SCAN with a U missed measured ones by 0.5 eV on average, and was about as often too wide as too narrow.", "The ground state's values with spin–orbit coupling are our DFT code's without it, plus the changes that VASP finds in r²SCAN+U, since our DFT code can't add it with our PAW files that hold 4f electrons in the core.", "r²SCAN+U can choose the wrong magnetic order, or give one to a crystal that really has none."], "caution": "Some of these results are doubtful; see the notes after them.", "structure": {"cell": {"a": 5.163, "c": 9.695}, "sites": [["Dy", "2b", 0, 0, 0], ["Fe", "2c", "1/3", "2/3", 0.25], ["Te", "2d", "2/3", "1/3", 0.25], ["O", "12i", 0.0147, 0.3677, 0.6391]], "relaxed_in": "r²SCAN+U (U = 2.5 eV on Fe)", "starting_structure": "a guess, made by putting other elements into another crystal's structure, and relaxing or resizing it with learned potentials"}, "values": {"electron_mass_mₑ": 20, "electron_masses_by_direction_mₑ": {"in the ab plane": 14, "along c": "over 50"}, "electron_density_of_states_mass_mₑ": 15, "effective_density_of_conduction_states_at_300_K_per_cm3": 1.5e+21, "distance_to_the_next_conduction_band_of_its_spin_eV": 0.0, "hole_mass_mₑ": 8.5, "hole_masses_by_direction_mₑ": {"in the ab plane": 7.0, "along c": 15}, "hole_density_of_states_mass_mₑ": 13, "effective_density_of_valence_states_at_300_K_per_cm3": 1.1e+21, "distance_to_the_next_valence_band_of_its_spin_eV": 0.0}, "ground_state": {"method": "r²SCAN+U", "program": "our DFT code", "energy_above_hull_meV_per_atom": 2, "magnetic_order_without_4f_moments": "antiferromagnetic"}, "notes_on_the_results": {"notes": ["Electrons: 14.3 mₑ in the ab plane and 89 along c, with a harmonic mean of 19.9. Their density-of-states mass, with all bands and valleys, is 15.1 mₑ. At the edge's own wavevector, the next band of its spin lies 0.02 eV higher. Among the states within 0.1 eV of the edge, that vertical distance falls to zero.", "The magnetic cell is twice as large as the crystal's primitive cell. That folds the bands, so the next band can be the same one, brought from another wavevector."], "on_the_method": {"known_error": "We have no test on magnets or on bands as narrow as its electrons' and holes', whose masses depend strongly on the functional and the U, and whose real carriers often hop as small polarons."}}, "run_times": {"this_property": ["Our DFT code, r²SCAN+U single point with band energies, 6 runs (36 atoms, 128 k-points, spin-polarised): from 49 s (bands at 24 k-points) to 10 min (bands at 320 k-points) on 16 vCPUs, summing to 20 min.", "BoltzTraP2, band interpolation and Boltzmann transport (36 atoms, 20 bands, 308 irreducible k-points): 7 s on 4 vCPUs (AMD EPYC).", "Together these used 5.4 vCPU-hours."]}}